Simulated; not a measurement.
{"subject": "Diffusion of one Al adatom on Rh(111) under 3% of biaxial tension", "series": ["Adatoms on Rh(111) under 3% of biaxial tension, in which the adatom changes", "Al adatoms on Rh(111), under strain, in which the biaxial strain changes"], "substrate": "The cell has Rh₆₄ and one adatom, in 11.01 × 11.01 Å at 60°, and is 22.1 Å high. It was cut from the fcc crystal (a = 3.780 Å in PBEsol), with close-packed rows along x, and its lowest 32 atoms are held. The clean slab was relaxed in each semilocal method, also from one random shake, which found nothing lower by over 0.02 eV. No other reconstruction was tried, whatever the real face does.", "method": {"PBEsol": "Plane-wave PAW in the DFT code, with a cutoff of 420 eV (the middle of a smooth one), 3 × 3 k-points centred on Γ, Gaussian smearing of 0.15 eV extrapolated to zero, and a dipole correction. Sites and saddles were run without spin, unless a test of each found a lower magnetic state. Each site and saddle is converged to 0.03 eV/Å on DFT's own forces, and each saddle's DFT curvature along its path is negative or nearly zero, unless a doubt says otherwise. Forces had an SCF tolerance of 1e-6 eV an atom, which is looser than the default. Each energy had the default, and the program's search for lower electronic states. In a magnetic slab that search keeps the order of the slab's moments.", "r²SCAN+rVV10": "Converged in the same way at its own lattice constant (+0.2%), with a cutoff of 450 eV. Its points began at PBEsol's, and it had no search of its own for other sites or paths.", "RPBE": "Converged in the same way at its own lattice constant (+1.9%), with a cutoff of 420 eV. Its points began at PBEsol's, and it had no search of its own for other sites or paths.", "search": "The learned potential PET-MAD-S v1.6.0, corrected to this case's 9 PBEsol points, proposed the structures. From 6 unlike places it found 2 sites and traced 2 paths between sites, and 4 exchanges with one surface atom, of which DFT followed the lowest if it came within about 0.6 eV of the hops. Every energy here is DFT's, but which sites a saddle joins, and the stability of each point in other directions, rest on that corrected potential. An exchange that DFT didn't follow can still end far below the adatom's lowest site.", "left_out": "The energies have no zero-point or thermal part, and no spin–orbit coupling. The cell is neutral, and the surface has no defects but those named."}, "known_errors": ["No measurement on a strained, capped, alloyed or partly covered metal was compared. Against 87 measured barriers on flat faces, mostly of metals, r²SCAN+rVV10's median error is 26% (0.08 eV), more often too high than too low, which misses our mark of 20%. Between cases that share an adatom or a substrate and differ by over 0.1 eV, it has the right order in 169 of 186 pairs, with a mean error of 47% of the mean difference. The measurements have errors too, and those of different laboratories sometimes differ severalfold. On the 67 that all three have, the median errors are 25% in r²SCAN+rVV10, 26% in PBEsol and 19% in RPBE.", "Against 26 measured adsorption energies of metal atoms, nearly all on metals, r²SCAN+rVV10's median error is 26% (0.53 eV; always guessing the measured median gives 15%), and it binds too strongly in 21. That misses our mark of 10%.", "A harder search from other starts, begun on another potential, was made for 24 random cases of this sort. It changed none of 31 barriers by over 0.03 eV, and 2 more had a value in only one of the searches. Rearranged structures are only met by chance, and it met one over 0.1 eV below the usual search's lowest in 1 of those cases. In one its lowest site was 1.6 eV (20%) higher.", "In 15 random cases on flat metals, two more layers with a finer k-mesh and more vacuum changed barriers by a mean of 0.01 eV (2% of their mean size) and at most 0.03 eV, and adsorption energies by a mean of 0.04 eV (1% or less of their mean size) and at most 0.14 eV. In 1 case the larger cell gave no barrier. In one more the two cells' lowest sites were unlike structures, 2.8 eV apart.", "In 11 random cases on flat metals, a wider cell changed barriers by a mean of 0.01 eV (3% of their mean size) and at most 0.07 eV, and adsorption energies by a mean of 0.04 eV (1% of their mean size) and at most 0.11 eV. In one more the two cells' lowest sites were unlike structures, 1.1 eV apart."], "meanings": "An adsorption energy is from the clean slab and the free atom, and is negative where the atom binds. A barrier for hopping is the highest saddle on the lowest route that was found from the adatom's lowest site to a copy of it, less that site's energy. A structure counts as rearranged, and not as a site, if an atom of the slab has left its place, or if the adatom lies over 2 Å below where it would touch the slab from above (by covalent radii).", "doubts": ["Some of these results are doubtful; see the notes after them."], "energies_eV": {"barrier for hopping, in the easiest direction": {"PBEsol": 0.247, "r²SCAN+rVV10": 0.251, "RPBE": 0.224}, "adsorption energy": {"PBEsol": -4.966, "r²SCAN+rVV10": -4.921, "RPBE": -4.134}}, "agreement_between_methods": ["The barrier for hopping spans 0.027 eV among these 3 methods, or 11% of their mean size.", "The adsorption energy spans 0.832 eV among these 3 methods, or 18% of their mean size.", "They agree on the sign of each energy that more than one of them gives."], "rates_per_second": {"about": "At 25, 100, 250 and 400 °C, for crossing one copy of that saddle from the site that its barrier counts from, by transition-state theory with no tunnelling or recrossing. Every method takes PBEsol's prefactors, which treat the adatom alone, on a held slab, as a quantum harmonic oscillator. The prefactors haven't been checked against measurements, and an error of 0.1 eV in a barrier changes a rate 49-fold at 25 °C and 5.6-fold at 400 °C.", "hopping, in the easiest direction": {"prefactor": "4.6e12, 4.6e12, 4.5e12, 4.5e12 (from vibrations of 5.8, 5.8 and 9.3 THz at the site, and 7.4 and 9.3 THz across the saddle)", "PBEsol": "3.1e8, 2.1e9, 1.9e10, 6.4e10", "r²SCAN+rVV10": "2.6e8, 1.9e9, 1.7e10, 6.0e10", "RPBE": "7.5e8, 4.3e9, 3.2e10, 9.5e10", "fastest_over_slowest": "2.9, 2.3, 1.8, 1.6"}}, "routes_in_PBEsol": {"barrier for hopping, in the easiest direction": "Routes of this height span the whole plane. On the corrected potential one of them has 2 moves, of 1.6 and 1.6 Å, and advances by (-1.4, 2.4) Å."}, "sites_and_saddles_in_PBEsol": {"lowest site": {"place": "an hcp hollow (above an atom of the second layer)", "nearest_neighbours_A": "3 Rh at 2.39", "height_over_the_clean_slab's_outermost_atom_A": 1.7, "most_displaced_atom_of_the_slab": "Rh, by 0.13 Å", "adatom's_Bader_charge_e": 1.25, "adatom's_Hirshfeld_moment_muB": 0.0, "change_in_the_work_function_eV": -0.34, "atoms_around_the_adatom_A": "Al 0.00 0.00 0.00; Rh 1.49 0.86 -1.66; Rh 0.00 -1.72 -1.66; Rh -1.49 0.86 -1.66; Rh 0.00 3.20 -1.69; Rh 2.77 -1.60 -1.69; Rh -2.77 -1.60 -1.69; Rh 0.00 0.00 -3.78"}, "saddle of the hop": {"energy_over_the_lowest_site_eV": 0.247, "place": "a bridge", "nearest_neighbours_A": "2 Rh at 2.33, 1 Rh at 2.79", "height_over_the_clean_slab's_outermost_atom_A": 1.76, "most_displaced_atom_of_the_slab": "Rh, by 0.16 Å", "adatom's_Bader_charge_e": 1.16, "adatom's_Hirshfeld_moment_muB": 0.0, "change_in_the_work_function_eV": -0.36, "adatom's_rough_share_of_the_motion_along_the_path": 0.96, "atoms_around_the_adatom_A": "Al 0.00 0.00 0.00; Rh -0.87 -1.27 -1.75; Rh 0.66 1.39 -1.75; Rh 1.91 -1.11 -1.70; Rh -2.17 1.25 -1.71; Rh -0.80 0.46 -3.85; Rh 0.58 -3.53 -1.75; Rh 3.35 1.27 -1.75; Rh -3.59 -1.13 -1.76; Rh -0.81 3.67 -1.76"}, "other site 1": {"energy_over_the_lowest_site_eV": 0.15, "place": "an fcc hollow (above no atom of the second layer)", "nearest_neighbours_A": "3 Rh at 2.40", "height_over_the_clean_slab's_outermost_atom_A": 1.78, "most_displaced_atom_of_the_slab": "Rh, by 0.09 Å", "adatom's_Bader_charge_e": 1.22, "adatom's_Hirshfeld_moment_muB": 0.0, "change_in_the_work_function_eV": -0.37, "atoms_around_the_adatom_A": "Al 0.00 0.00 0.00; Rh -1.44 -0.83 -1.73; Rh 1.44 -0.83 -1.73; Rh 0.00 1.66 -1.73; Rh 0.00 -3.19 -1.76; Rh -2.76 1.60 -1.76; Rh 2.77 1.60 -1.76; Rh -1.37 0.79 -3.87; Rh 0.00 -1.58 -3.87; Rh 1.37 0.79 -3.87"}}, "clean_surface": {"work_function_eV": {"PBEsol": 5.21, "r²SCAN+rVV10": 5.06, "RPBE": 4.87}, "top_layer's_d_band_centre_from_the_Fermi_level_eV": {"PBEsol": {"Rh": -1.69}}, "largest_Hirshfeld_moment_of_an_atom_muB": {"PBEsol": 0.0, "r²SCAN+rVV10": 0.75, "RPBE": 0.0}}, "free_atom": {"moment_muB": {"PBEsol": 1.0, "r²SCAN+rVV10": 1.0, "RPBE": 1.0}}, "notes_on_the_results": {"doubts": ["For the lowest site, saddle of the hop and other site 1, the program warned in RPBE that it couldn't rule out a lower magnetic state.", "The clean slab is magnetic in r²SCAN+rVV10 (up to 0.75 μB on an atom), but not in PBEsol and RPBE. That magnetism may be an error of the functional, which its values then carry."]}, "run_times": ["r²SCAN+rVV10 relaxation of a bulk metal in the DFT code (1 atoms): 9 s on 8 vCPUs (AMD EPYC).", "r²SCAN+rVV10 relaxation of a clean slab (64 atoms): 1,009 s on 16 vCPUs (AMD EPYC).", "PBEsol relaxation of a bulk metal in the DFT code (1 atoms): 8 s on 8 vCPUs (AMD EPYC).", "PBEsol relaxation of a clean slab, 2 runs (64 atoms): 43 to 320 s each on 16 vCPUs (AMD EPYC).", "search for sites and paths on the learned potential PET-MAD-S v1.6.0 (65 atoms): 148 s on 8 vCPUs (Intel Xeon).", "PBEsol single points that steer the search in the DFT code (65 atoms): 16 s on one H100.", "search for sites and paths on the learned potential PET-MAD-S v1.6.0, corrected to the DFT points so far, 2 runs (65 atoms): 94 to 205 s each on 8 vCPUs (Intel Xeon).", "PBEsol points that settle a minimum, and its search for lower states, in the DFT code, 2 runs (65 atoms): 25 to 41 s each on one H100.", "PBEsol points that settle a saddle, and its search for lower states, in the DFT code (65 atoms): 56 s on one H100.", "PBEsol single point of a clean slab, with the search for lower states, in the DFT code (64 atoms): 459 s on 16 vCPUs (Intel Xeon).", "PBEsol states of a free atom in the DFT code (1 atoms): 65 s on 8 vCPUs (AMD EPYC).", "PBEsol single points for the adatom's vibrations in the DFT code, 2 runs (65 atoms): 17 to 24 s each on one H100.", "r²SCAN+rVV10 single point of a clean slab, with the search for lower states, in the DFT code (64 atoms): 420 s on 16 vCPUs (Intel Xeon).", "r²SCAN+rVV10 states of a free atom in the DFT code (1 atoms): 222 s on 8 vCPUs (AMD EPYC).", "r²SCAN+rVV10 points that settle a minimum, and its search for lower states, in the DFT code, 2 runs (65 atoms): 31 to 39 s each on one H100.", "r²SCAN+rVV10 points that settle a saddle, and its search for lower states, in the DFT code (65 atoms): 37 s on one H100.", "RPBE relaxation of a bulk metal in the DFT code (1 atoms): 8 s on 8 vCPUs (AMD EPYC).", "RPBE relaxation of a clean slab, 2 runs (64 atoms): 197 to 664 s each on 16 vCPUs (AMD EPYC, Intel Xeon).", "RPBE single point of a clean slab, with the search for lower states, in the DFT code (64 atoms): 1,403 s on 16 vCPUs (Intel Xeon).", "RPBE states of a free atom in the DFT code (1 atoms): 41 s on 8 vCPUs (AMD EPYC).", "RPBE points that settle a minimum, and its search for lower states, in the DFT code, 2 runs (65 atoms): 42 to 52 s each on one H100.", "RPBE points that settle a saddle, and its search for lower states, in the DFT code (65 atoms): 50 s on one H100."]}